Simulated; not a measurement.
{"formula": "K3NpCl6", "space_group": "P2_1/c", "property": "effective masses", "method": {"name": "r²SCAN+rVV10 without spin–orbit coupling or phonons, as the bare bands' conductivity masses, averaged over each edge's carriers at 300 K", "program": "The DFT code and BoltzTraP2 26.3.1"}, "notes": ["A carrier's mass is the harmonic mean over directions.", "The distance to the next band is the least at one k-point, among the states within 0.1 eV of the edge.", "A density-of-states mass is that of one band with both spins which would hold as many carriers.", "The moments are held in their order, which a real crystal may have lost at 300 K. Another order, even of nearly the same energy, can halve or double a heavy mass.", "Values are capped at 50 mₑ. A heavier mass is only rough, and the interpolation's noise can make it far too light.", "In reality an actinide's 5f bands are much changed by spin–orbit coupling and by correlation, which are left out, so the figures for any edge that is made of them are only a rough guide.", "Coordinates of k are in the reciprocal axes of the conventional cell.", "The remaining notes are on the crystal's structure and ground state.", "A partly filled 5f shell has several states in r²SCAN, and a calculation can end in one that is up to 0.1 eV per atom above the lowest, with another gap and another ranking of the magnetic orders.", "The ground state's moments on neptunium are the spins alone, without the orbital moments that spin–orbit coupling brings. The real moments on neptunium, and their order, may be quite different, or they may vanish.", "r²SCAN puts the filled 5f levels of neptunium too high and the empty ones too low, so the real gap may be much wider than r²SCAN's, as it was by 1.5 to 2 eV in our tests of three dioxides.", "With spin–orbit coupling a gap in r²SCAN+rVV10 is usually too narrow, so it needn't be nearer the real one than the gap without.", "r²SCAN+rVV10 can choose the wrong magnetic order, or give one to a crystal that really has none."], "caution": "Some of these results are doubtful; see the notes after them.", "values": {"electron_mass_mₑ": "over 50", "electron_masses_by_direction_mₑ": {"at 4° from c": "over 50", "along b": "over 50", "at 4° from the normal to the bc plane": "over 50"}, "electron_density_of_states_mass_mₑ": 18, "effective_density_of_conduction_states_at_300_K_per_cm3": 1.9e+21, "conduction_bottom_at": "zone-boundary point k = (0.5, 0, 0)", "distance_to_the_next_conduction_band_of_its_spin_eV": 0.0, "distance_to_the_conduction_bottom_of_the_other_spin_eV": 0.77, "hole_mass_mₑ": "over 50", "hole_masses_by_direction_mₑ": {"along b": "over 50", "along a": "over 50", "normal to the ab plane": "over 50"}, "hole_density_of_states_mass_mₑ": 17, "effective_density_of_valence_states_at_300_K_per_cm3": 1.8e+21, "valence_top_at": "Γ", "distance_to_the_next_valence_band_of_its_spin_eV": 0.0, "distance_to_the_valence_top_of_the_other_spin_eV": "over 3"}, "structure": {"cell": {"a": 7.306, "b": 8.022, "c": 12.661, "beta": 123.2}, "sites": [["K", "2a", 0, 0, 0], ["K", "4e", 0.212, 0.0856, 0.7468], ["Np", "2d", 0.5, 0, 0.5], ["Cl", "4e", 0.1331, 0.1776, 0.4355], ["Cl", "4e", 0.261, 0.7097, 0.4244], ["Cl", "4e", 0.4062, 0.0642, 0.2627]], "relaxed_in": "r²SCAN+rVV10", "starting_structure": "a calculated one from the Alexandria database"}, "ground_state": {"method": "r²SCAN+rVV10", "program": "dft", "energy_above_hull_meV_per_atom": 44, "magnetic_order": "ferromagnetic", "kind_of_order_is_decided_in_this_method": false}, "notes_on_the_results": {"notes": ["Electrons, whose edge lies at the zone-boundary point k = (0.5, 0, 0): 220 mₑ at 4° from c, 270 along b and 1000 at 4° from the normal to the bc plane, with a harmonic mean of 330. Their density-of-states mass, that of one band with both spins which would hold as many carriers as all their valleys do, is 17.9 mₑ. At the edge's own wavevector, the next band of its spin lies 0.03 eV higher. Among the states within 0.1 eV of the edge, that vertical distance falls to zero. The other spin's edge lies about 0.77 eV higher.", "The valence band comes within 0.02 eV of its top at the zone-boundary point k = (0.5, 0, 0) too.", "Holes, whose edge lies at Γ: 66 mₑ along b, 400 along a and 1000 normal to the ab plane, with a harmonic mean of 160. Their band comes within 0.02 eV of that edge at the zone-boundary point k = (0.5, 0, 0), where the gap counts as direct. Their density-of-states mass, that of one band with both spins which would hold as many carriers as all their valleys do, is 17.3 mₑ. Two bands of one spin meet at the edge, to within 5 meV. The other spin's edge lies about 3.03 eV lower.", "The gap of these bands, 1.90 eV, is well under HSE06's, 3.82, so their edges may be other states than the real ones, or have other shapes.", "The interpolation failed our checks on a uniform k-mesh of 96 points, so these masses are from one of 252, with any finer points near the band edges.", "A check of the slopes at some points suggests that the interpolation makes the electrons about 9% too heavy.", "The remaining notes are on the crystal's structure and ground state.", "The magnetic order is undecided, since the lowest states are too close to rank with confidence. The spins lie 7.3 Å or more apart and hardly couple, so they would be paramagnetic at all but the lowest temperatures."], "on_the_method": {"known_error": "We have no test on magnets or on bands as narrow as its electrons' and holes', whose masses depend strongly on the functional, and whose real carriers often hop as small polarons."}}, "run_times": {"this_property": ["r²SCAN+rVV10 single point with band energies, 8 runs (20 atoms, 72 k-points, spin-polarised): from 66 s (bands at 40 k-points) to 13 min (bands at 320 k-points) on 16 vCPUs, summing to 46 min.", "BoltzTraP2, band interpolation and Boltzmann transport, 2 runs (20 atoms, 14 bands): 4 s (33 irreducible k-points) and 7 s (77 irreducible k-points) on 4 vCPUs (Intel Xeon).", "Together these used 12 vCPU-hours."]}}